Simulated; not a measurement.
{"formula": "ZrAuGaSn", "space_group": "Pmmm", "property": "Mössbauer parameters", "of": {"nucleus": "197Au"}, "method": {"name": "r²SCAN", "program": "dft", "known_error": "Those of linear gold(I) were 11 to 38% too small, and those of square-planar gold(III) up to 1.9 mm/s off, most of all where the measured one is near zero."}, "notes": ["Spin–orbit coupling is left out, which can move the gradients at and beside Au and Sn. In our tests it moved some heavy elements' by next to nothing, and Bi's in Bi₂Se₃ by over half.", "The line was fitted to shifts from −1.47 to +2.45 mm/s, so one outside that range may be further off.", "The remaining notes are on the crystal's structure and ground state.", "r²SCAN puts grey tin, the reference for Sn, about 0.1 eV per atom too far below white tin, the metal (against the real difference in Mehl et al., arXiv:2010.07168). So a metal's formation energy can be about 0.1 eV too high for each Sn atom, as our fit to measured intermetallics also finds, with a wide scatter. That changes its energy above the hull only where elemental Sn is a competing phase."], "structure": {"cell": {"a": 4.061, "b": 4.245, "c": 4.472}, "sites": [["Zr", "1a", 0, 0, 0], ["Au", "1g", 0, 0.5, 0.5], ["Ga", "1f", 0.5, 0.5, 0], ["Sn", "1d", 0.5, 0, 0.5]], "relaxed_in": "r²SCAN", "starting_structure": "a calculated one from the Alexandria database"}, "values": {"sites": {"Au": {"isomer_shift_mm_per_s": null, "quadrupole_splitting_mm_per_s": 1.66, "Vzz_1e21_V_per_m2": 15.6, "asymmetry": 0.11, "Vzz_axis": "along a"}}}, "ground_state": {"method": "r²SCAN", "program": "dft", "energy_above_hull_meV_per_atom": 81, "magnetic_order": "none"}, "notes_on_the_results": {"notes": ["The parameters are for atoms at rest. Velocities are for the γ ray of 77.3 keV. The splitting has the sign of eQVzz, for the ground level's tabulated quadrupole moment Q of +547 mb (Stone, IAEA, INDC(NDS)-0833, 2021).", "At Au the isomer shift comes out as +2.76 mm/s.", "By Löwdin's projections in the DFT code, Au's d orbitals hold 9.61 electrons, and dxy + dx²−y² − (dxz + dyz)/2 − dz² is −0.03, with z along the axis of Vzz. These counts move charge from anions to cations, so they compare only between sites with like neighbours, and to about 0.03 electron. A positive imbalance makes Vzz more positive, but uneven p orbitals, which aren't counted, often outweigh it.", "The isomer shift is against a source in Pt, from the density at the nucleus by a straight line that is fitted to the measured shifts of 12 sites. It misses those by nearly a fifth of their range, so the shift isn't given as a value."]}, "run_times": {"this_property": ["r²SCAN single point with electric field gradients (4 atoms, 12,920 k-points): 5.2 min on 4 vCPUs (Intel Xeon).", "r²SCAN single point with electric field gradients on a coarser k-mesh as a check (4 atoms, 5,040 k-points): 51 s on 4 vCPUs (Intel Xeon).", "r²SCAN single point (4 atoms, 2,560 k-points): 32 s on 4 vCPUs (AMD EPYC).", "Together these used 26 vCPU-minutes."]}}